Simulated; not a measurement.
{"title": "On bare monoclinic HfO₂(-111), TiCl₄ converts the oxide: one Hf atom leaves with Cl ligands, and the rest of the reagent stays", "sort": "conversion", "process": "A model of a step in thermal atomic layer etching. Materials and reagents are varied systematically, so this pair needn't be a known or workable etch.", "surface": "bare monoclinic HfO₂(-111). The reacting atom is one of the top Hf atoms, chosen for its low coordination. It starts with 6 O as neighbours.", "notation": "Each energy is that of its equation's right side less the left, so it's negative where energy is released. What isn't in square brackets is a gas.", "series": [{"series": "On oxides, TiCl₄ converts the oxide: a metal atom leaves with Cl ligands, and the rest of the reagent stays", "what_changes": "the surface", "here": "bare monoclinic HfO₂(-111)"}, {"series": "On bare monoclinic HfO₂(-111), a reagent converts the oxide: one Hf atom leaves with Cl ligands, and the rest of the reagent stays", "what_changes": "the reagent", "here": "TiCl₄"}, {"series": "On bare monoclinic HfO₂(-111), MCl₄ converts the oxide: one Hf atom leaves with Cl ligands, and the rest of the reagent stays", "what_changes": "the central atom M", "here": "Ti"}], "method": {"slab": "The slab was cut from the bulk crystal, with 3 trilayers, of which the lowest is held. Its back is bare and relaxed. For this record DFT relaxed all but the 36 held atoms of the slab's 108 (Hf₃₆O₇₂), in a periodic cell of 11.87 by 12.09 Å at 114° (1.31 nm²) that is 27.5 Å high.", "dft": "Plane-wave PAW DFT in our DFT code, with a cutoff of 570 eV (around which the plane waves fade out), the Γ point alone, Gaussian smearing of 0.02 eV and a dipole correction. Each gas is one molecule in a box, at the same cutoff. Structures were converged on r²SCAN+rVV10's own forces, to 0.03 eV/Å unless a doubt says otherwise, by our optimiser, in which a learned potential only chooses the next point. Each energy is then a single point with a search for lower electronic states, magnetic ones included. The values in HSE06-D3(BJ), rev-vdW-DF2, RPBE and ωB97M-V are such single points on r²SCAN+rVV10's structures, and not those methods' own minima or saddles. RPBE has no dispersion term, so can put a state that dispersion binds, as it does a large adsorbed molecule, far too high.", "search": "Each changed surface was searched with the potential PET-MAD-S 1.6, learned from r²SCAN without spin, with D3(BJ) added, in 432 relaxations from random starts, short hot dynamics, ligands placed anew and hops of anions. Only forms in which every ligand is whole and bonded to some metal atom or the new centre, and no other metal atom has moved by over 1.6 Å, were counted. Those counts include a deeper search, from new starts and with more moves of anions, for the surface with 1 Ti in place of its Hf atom. Molecules' shapes and spins were searched with the learned potential OrbMol-v2. DFT relaxed the lowest one or few of each, and its own lowest is given. A lower form may exist."}, "known_errors": ["This sort of step hasn't been checked against measurements on surfaces.", "A search with twice the effort and another seed led DFT to a form of one of the changed surfaces over 0.1 eV lower in 11 of 46 repeated cases (by up to 1.33 eV). Those repeats were made without any deeper search. On halides, slabs with 1.5 to 2.1 times the atoms changed 12 cases' energies by 0.076 eV on average (2.1% of their mean size), and by at most 0.22. VASP, on the same structures and where it found the same total moments, changed 26 cases' energies by 0.035 eV on average (1.3% of their mean size), and by at most 0.18. A finer k-mesh changed 24 cases' energies by 0.007 eV on average (0.2% of their mean size), and by at most 0.08.", "With two or more ligands on the atom, one search alone can miss a far lower form. ", "Molecules and crystals passed our check of the changes between like cases, against measured or tabulated enthalpies, which include the vibrations that these energies lack. r²SCAN+rVV10's mean errors, with their shares of the enthalpies' mean size, were 0.17 eV (5%) for 19 sublimations of halides, 0.10 eV (9%) for 13 gaseous dimers and adducts, 0.31 eV (33%) for 9 gas reactions that each exchange two to four F for Cl (half of it from InF₃ alone) and 0.33 eV (35%) for 4 reactions that form gaseous acetylacetonates. In the first two groups its values mostly lie above the enthalpies. On r²SCAN+rVV10's structures the four shares were 4, 8, 50 and 52% in HSE06-D3(BJ); 11, 10, 39 and 46% in rev-vdW-DF2; 43, 42, 41 and 53% in RPBE; 4, 5, 35 and 24% in ωB97M-V.", "Energies are electronic ones, extrapolated to no smearing, with no zero-point, thermal or entropy terms and no spin–orbit coupling. They hold for this slab and coverage, and the slab's size wasn't varied for this case.", "These are differences between minima. No barrier was calculated, nor any decomposition of the ligands, and each gas is the one written molecule, though some would condense or form larger ones.", "A conversion counts from the free reagent and the bare surface, so it includes the binding of all that stays. The merely adsorbed reagent may lie far lower, so a negative value doesn't show that the oxide is etched."], "values": [{"quantity": "energy of the conversion", "definition": "[the starting surface] + TiCl₄ → [the surface with 1 Ti in place of its Hf atom] + HfCl₄", "eV": {"r²SCAN+rVV10": 0.73, "HSE06-D3(BJ)": 0.65, "rev-vdW-DF2": 0.67, "RPBE": 0.41, "ωB97M-V": 0.7}, "agreement": "The 4 methods with dispersion agree on the sign, and span 0.08 eV, or 11% of r²SCAN+rVV10's value. RPBE, without dispersion, has the same sign as r²SCAN+rVV10."}], "states": {"about": "All of these are r²SCAN+rVV10's, unless a key names another method. An atom's number is its place in the cell, and a bonded neighbour is any atom within about 1.3 times the sum of the covalent radii. A slab's gap and edges are those of the whole thin slab at its k-points, surface states and underside included, so they aren't the material's own. Where a molecule has no bound empty level, its LUMO is a state of its box. The dipole is the whole cell's, and is positive where its positive end is on top. Numbers differ from state to state. Positions are those of the reacting atom, its ligands and their bonded neighbours, or of the atoms around a vacancy, with the vacuum along +z.", "each": [{"state": "the starting surface", "formula": "Hf₃₆O₇₂", "bonded_neighbours_Å": {"Hf99": "O106 1.97, O75 1.99, O96 2.11, O78 2.24, O102 2.26, O105 2.26"}, "bonds_that_tie_it_to_the_surface_Å": {"Hf99": [1.97, 1.99, 2.11, 2.24, 2.26, 2.26]}, "bader_charges_e": {"Hf99": 2.69}, "gap_eV": {"r²SCAN+rVV10": 4.56, "HSE06-D3(BJ)": 5.67}, "band_edges_from_the_vacuum_eV": {"r²SCAN+rVV10": {"highest_filled": -6.86, "lowest_empty": -2.3}, "HSE06-D3(BJ)": {"highest_filled": -7.54, "lowest_empty": -1.87}}, "dipole_e_Å": 0.0, "positions_Å": "O75 -0.26 2.71 12.28; O78 -3.05 3.57 12.62; O96 0.09 5.15 13.83; Hf99 -1.19 3.47 13.87; O102 -2.40 1.60 14.22; O105 -2.34 5.36 14.33; O106 0.33 2.60 14.77"}, {"state": "TiCl₄", "formula": "TiCl₄", "bonded_neighbours_Å": {"Ti1": "Cl3 2.17, Cl4 2.17, Cl5 2.17, Cl2 2.17"}, "bader_charges_e": {"Ti1": 2.03, "Cl5": -0.51}}, {"state": "the surface with 1 Ti in place of its Hf atom", "formula": "Hf₃₅TiO₇₂", "bonded_neighbours_Å": {"Ti108": "O105 1.77, O75 1.85, O96 1.91, O104 2.26, O78 2.26"}, "bonds_that_tie_it_to_the_surface_Å": {"Ti108": [1.77, 1.85, 1.91, 2.26, 2.26]}, "bader_charges_e": {"Ti108": 2.29}, "gap_eV": {"r²SCAN+rVV10": 3.48, "HSE06-D3(BJ)": 4.76}, "band_edges_from_the_vacuum_eV": {"r²SCAN+rVV10": {"highest_filled": -6.92, "lowest_empty": -3.44}, "HSE06-D3(BJ)": {"highest_filled": -7.6, "lowest_empty": -2.84}}, "dipole_e_Å": -0.05, "positions_Å": "O75 -0.28 2.74 12.28; O78 -3.01 3.55 12.64; O96 0.07 5.11 13.69; O104 -2.30 5.36 14.30; O105 0.18 2.70 14.70; Ti108 -1.04 3.56 13.76"}, {"state": "HfCl₄", "formula": "HfCl₄", "bonded_neighbours_Å": {"Hf1": "Cl5 2.30, Cl4 2.30, Cl2 2.30, Cl3 2.30"}, "bader_charges_e": {"Hf1": 2.39, "Cl2": -0.6, "Cl3": -0.6, "Cl4": -0.6, "Cl5": -0.6}, "homo_lumo_gap_eV": {"r²SCAN+rVV10": 5.88, "HSE06-D3(BJ)": 6.82}, "positions_Å": "Hf1 7.74 7.34 7.63; Cl2 6.15 6.39 6.27; Cl3 7.35 9.60 7.80; Cl4 7.63 6.39 9.72; Cl5 9.83 6.98 6.74"}]}, "run_times": ["r²SCAN+rVV10 relaxation in our DFT code, with the learned potential PET-MAD choosing the steps, 2 runs (108 atoms): 39 to 40 s each on 16 vCPUs (AMD EPYC).", "r²SCAN+rVV10 single point in our DFT code, with a search for lower electronic states, 2 runs (108 atoms): 88 to 110 s each on 16 vCPUs (AMD EPYC).", "search for low forms with the learned potential PET-MAD and D3(BJ), 3 runs (108 to 111 atoms): 1,664 to 3,902 s each on 16 vCPUs (AMD EPYC, Intel Xeon).", "search for low forms with the learned potential PET-MAD and D3(BJ), 2 runs (108 to 111 atoms): 1,807 to 2,414 s each on 32 vCPUs (AMD EPYC).", "rev-vdW-DF2 single point in our DFT code, with a search for lower electronic states, 2 runs (108 atoms): 42 to 48 s each on 16 vCPUs (AMD EPYC).", "RPBE single point in our DFT code, with a search for lower electronic states, 2 runs (108 atoms): 43 to 49 s each on 16 vCPUs (AMD EPYC).", "HSE06-D3(BJ) single point in our DFT code, with a search for lower electronic states, 2 runs (108 atoms): 19 to 22 s each on one H200.", "ωB97M-V single point in our DFT code, with a search for lower electronic states, 2 runs (108 atoms): 42 to 45 s each on one H200.", "search for a molecule's low forms with the learned potential OrbMol-v2, 2 runs (5 atoms): 9 to 16 s each on 8 vCPUs (AMD EPYC, Intel Xeon).", "r²SCAN+rVV10 relaxation of a molecule in our DFT code, with the learned potential OrbMol-v2 choosing the steps, 2 runs (5 atoms): 15 to 17 s each on 16 vCPUs (AMD EPYC).", "r²SCAN+rVV10 single point of a molecule in our DFT code, with a search for lower electronic states, 2 runs (5 atoms): 41 to 44 s each on 8 vCPUs (AMD EPYC).", "rev-vdW-DF2 single point of a molecule in our DFT code, with a search for lower electronic states, 2 runs (5 atoms): 23 to 27 s each on 8 vCPUs (AMD EPYC).", "RPBE single point of a molecule in our DFT code, with a search for lower electronic states, 2 runs (5 atoms): 11 to 12 s each on 8 vCPUs (AMD EPYC).", "HSE06-D3(BJ) single point of a molecule in our DFT code, with a search for lower electronic states, 2 runs (5 atoms): 10 to 12 s each on one H100.", "ωB97M-V single point of a molecule in our DFT code, with a search for lower electronic states, 2 runs (5 atoms): 16 s each on one H200."]}